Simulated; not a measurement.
{"formula": "Na2PbUCl8", "space_group": "P2/m", "property": "band gap", "method": {"name": "HSE06, without phonons or spin–orbit coupling", "program": "dft", "known_error": "We have no test on such magnets, and in our tests on four magnetic dioxides of actinides HSE06 missed the measured gap by 0.3 eV on average."}, "notes": ["Spin–orbit coupling, which is left out, may narrow this gap.", "In our tests on 186 insulators with lead, it took 0.3 eV off the gap in the median, and up to 1.4.", "Coordinates of k are in the reciprocal axes of the conventional cell.", "The remaining notes are on the crystal's structure and ground state.", "The ground state's moments on uranium are the spins alone, without the orbital moments that spin–orbit coupling brings. The real moments on uranium, and their order, may be quite different, or they may vanish.", "r²SCAN+U can choose the wrong magnetic order, or give one to a crystal that really has none."], "caution": "The crystal's structure or ground state is in some doubt; see the notes after the results.", "structure": {"cell": {"a": 6.359, "b": 8.573, "c": 6.58, "beta": 92.25}, "sites": [["Na", "2i", 0, 0.2416, 0], ["Pb", "1g", 0.5, 0, 0.5], ["U", "1h", 0.5, 0.5, 0.5], ["Cl", "2m", 0.2227, 0, 0.1646], ["Cl", "2n", 0.2349, 0.5, 0.1795], ["Cl", "4o", 0.2766, 0.2759, 0.6623]], "relaxed_in": "r²SCAN+U (U = 1 eV on uranium)", "starting_structure": "a calculated one from the Alexandria database"}, "values": {"band_gap_eV": 2.6, "gap_type": "direct", "valence_top_at": "zone-boundary point k = (0, 0.5, 0.5)", "conduction_bottom_at": "zone-boundary point k = (0, 0.5, 0.5)", "least_direct_gap_eV": 2.6, "band_gap_with_spin_orbit_eV": null, "sizes_of_the_largest_moments_within_atomic_spheres_μB": {"U": 1.87}}, "ground_state": {"method": "r²SCAN+U", "program": "dft", "energy_above_hull_meV_per_atom": 39, "band_gap_eV": 1.38, "band_gap_with_spin_orbit_eV": 1.42, "magnetic_order": "ferromagnetic", "kind_of_order_is_decided_in_this_method": false}, "notes_on_the_results": {"notes": ["Both edges belong to the majority spin.", "The valence bands are as high at the zone-boundary point k = (0.5, 0.5, 0), to within 0.01 eV.", "HSE06 was started in more than one way, since it can stay in whichever state of an open shell it begins with.", "The run that is given began from a filling of the orbitals that a search in PBEsol+U had found, with a U on the d or f orbitals in its semilocal first stage alone.", "It ends 0.8 meV per atom below the state that HSE06 reaches from r²SCAN+U's moments alone, on the same structure.", "Another state of the electrons lies only 0.8 meV per atom above this one in HSE06, and has a gap of about 2.8 eV, so the result hangs on a very small difference in energy.", "HSE06 with spin–orbit coupling isn't set up here for magnets. The change that the coupling makes in r²SCAN+U would leave a gap of 2.63 eV, but what it does to this partly filled shell there needn't hold in HSE06.", "The remaining notes are on the crystal's structure and ground state.", "The magnetic order is undecided, since the lowest states are too close to rank with confidence."]}, "run_times": {"this_property": ["HSE06 single point with band energies, 2 runs (12 atoms, 24 k-points, bands at 8 k-points, spin-polarised): 7.8 to 9.2 min each on 16 vCPUs (Intel Xeon).", "PBEsol+U single point, 2 runs (12 atoms, 8 k-points, spin-polarised): 18 to 25 s each on 4 vCPUs (Intel Xeon).", "PBEsol+U search for the lowest filling of the orbitals (12 atoms, 8 k-points, spin-polarised, light settings): 2.4 min on 4 vCPUs (Intel Xeon).", "Together these used 4.7 vCPU-hours."]}}